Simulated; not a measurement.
{"formula": "Ba4Ru3PoO12", "space_group": "C2/m", "property": "Bader charges", "method": {"name": "r²SCAN, with Bader's analysis of the density", "program": "our DFT code", "known_error": "In our tests on over 100 crystals, our DFT code's and VASP's mean charges of an element differed by 0.01 e in the median, and by about 0.3 e at most, in perchlorates, where our DFT code's match a calculation with all the electrons."}, "notes": ["Sites are numbered by element in the order of the structure's list, and are given only where an element's atoms differ by 0.05 e or more.", "A Bader charge is not an oxidation state: in a salt it's usually smaller, and in an alloy it also counts how the atoms share the space.", "Our own script averages the atoms' charges, and gives any maximum of the density on a bond between two like atoms of a non-metal or metalloid to those atoms.", "The values leave out spin–orbit coupling.", "The remaining notes are on the crystal's structure and ground state.", "Nearly all the compounds of Po from which the hull is built are copies of like elements' compounds, so a missing competing phase is likelier than usual.", "Without spin–orbit coupling, the gap in r²SCAN of a compound of Pb, Bi or Po can be far wider than the real one, as it is in PbTe and Bi₂Te₃.", "The magnetic orders were compared without spin–orbit coupling, which is strong on Ru, and can change which is lowest.", "r²SCAN can choose the wrong magnetic order, or give one to a crystal that really has none."], "caution": "The crystal's structure or ground state is in some doubt; see the notes after the results.", "structure": {"cell": {"a": 10.211, "b": 5.873, "c": 10.258, "beta": 107.35}, "sites": [["Ba", "4i", 0.2096, 0, 0.647], ["Ba", "4i", 0.3717, 0, 0.1052], ["Ru", "2a", 0, 0, 0], ["Ru", "4i", 0.0975, 0, 0.2574], ["Po", "2d", 0, 0.5, 0.5], ["O", "4i", 0.0994, 0, 0.8553], ["O", "4i", 0.2995, 0, 0.3443], ["O", "8j", 0.0715, 0.2368, 0.3852], ["O", "8j", 0.1225, 0.233, 0.1247]], "relaxed_in": "r²SCAN", "starting_structure": "a guess, made by putting other elements into another crystal's structure, with its cell estimated from like compounds, by learned potentials and a fit to DFT's volumes"}, "values": {"mean_charges_e": {"Ba": 1.62, "Ru": 1.73, "Po": 2.48, "O": -1.18}, "charges_of_unlike_sites_e": {"Ru1": 1.5, "Ru2": 1.84, "O1": -1.13, "O2": -1.23, "O3": -1.23, "O4": -1.12}, "mean_basin_volumes_Å3": {"Ba": 22.9, "Ru": 10.5, "Po": 14.3, "O": 13.0}}, "ground_state": {"method": "r²SCAN", "program": "our DFT code", "energy_above_hull_meV_per_atom": 13, "magnetic_order": "antiferromagnetic"}, "notes_on_the_results": {"notes": ["The remaining notes are on the crystal's structure and ground state.", "The crystal's relaxation began in space group R-3m with 20 atoms in the primitive cell, and didn't keep that symmetry.", "The ground state's band edges weren't searched for again with spin–orbit coupling, so its gap with that may be too wide."]}, "run_times": {"this_property": ["Our DFT code, r²SCAN single point with Bader charges (40 atoms, 72 k-points, spin-polarised): 2.5 min on 16 vCPUs (Intel Xeon)."]}}